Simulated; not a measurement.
{"formula": "LaAlO3", "space_group": "Pm-3m", "property": "band gap", "method": {"name": "HSE06, without phonons or spin–orbit coupling, but for the values that name the coupling", "program": "dft"}, "notes": ["The remaining notes are on the crystal's structure and ground state.", "A measured crystal that otherwise matches it is reported with a distortion to a lower symmetry, which the calculated one lacks."], "values": {"band_gap_eV": 4.86, "gap_type": "indirect", "valence_top_at": "R", "conduction_bottom_at": "Γ", "least_direct_gap_eV": 5.02, "least_direct_gap_at": "Γ", "band_gap_with_spin_orbit_eV": 4.85}, "measured": ["The measured band gap is 5.6 eV, an indirect gap, at room temperature, from Tauc plots, on a single crystal, for the crystal whose published structure has space group R-3c (Nepomniashchaia et al., Optical Materials Express, 2022).", "A measured gap includes the effects of vibrations and of spin–orbit coupling, which usually narrow it, and an optical one is lower again by the exciton's binding. Where the gap is indirect, a value that isn't said to be direct or indirect may be the lowest direct gap.", "Measured on LaAlO3 (R-3c): band gap 5.6 eV (single crystal, optical measurement).", "Measured on LaAlO3 (perovskite): band gap 5.6 eV (d-state bandgap).", "Measured on LaAlO3 (perovskite, R-3c): band gap 5.6 eV."], "structure": {"cell": {"a": 3.787}, "sites": [["La", "1a", 0, 0, 0], ["Al", "1b", 0.5, 0.5, 0.5], ["O", "3c", 0, 0.5, 0.5]], "relaxed_in": "r²SCAN", "starting_structure": "a calculated one from the Materials Project"}, "ground_state": {"method": "r²SCAN", "program": "dft", "energy_above_hull_meV_per_atom": 0, "band_gap_eV": 4.02, "magnetic_order": "none"}, "notes_on_the_results": {"notes": ["The gap with spin–orbit coupling is HSE06's, less the 0.01 eV that the coupling takes from the gap in r²SCAN on this structure."], "on_the_method": {"known_error": "In our tests on crystals other than halides to which it gave 4 to 6 eV, HSE06 missed 14 measured band gaps by 0.4 eV on average, nearly always too narrow, and 28 edges of absorption by as much, either way."}}, "run_times": {"this_property": ["HSE06 single point with band energies (5 atoms, 5×5×5 k-mesh, bands at 1 k-point): 4 s on 16 vCPUs (AMD EPYC).", "r²SCAN+SOC single point with band energies (5 atoms, 256 k-points, with a search for the band edges): 16 s on 4 vCPUs (Intel Xeon).", "Together these used 2.1 vCPU-minutes.", "Of these, the runs added for a study of the band edges with spin–orbit coupling used 64 vCPU-seconds."]}}